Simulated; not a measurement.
{"material": "amorphous Ta₀.₉Sr₀.₁O₂.₃₅ on GaAs", "family": "amorphous insulators on silicon, germanium and other cubic channels", "design": {"channel": "GaAs", "host": "Ta", "guest": "Sr", "share": 0.1, "nitrogen": 0}, "what": "one periodic stack of amorphous Ta₀.₉Sr₀.₁O₂.₃₅ and GaAs(001), with two interfaces", "formula": "Ga48Sr4Ta34As40O101", "method": "A stack is periodic, with two abrupt interfaces on GaAs(001), and has no native oxide, interlayer, hydrogen or fixed charge. Both of the channel's faces end in Ga. The insulator has just enough extra anions to take the electrons of the faces' cut bonds. The insulator was melted and quenched between the faces by the learned potential PET-MAD, with every mass set to 25 u, under restraints that keep the channel whole, its back bonds free of anions, the anions apart and the film unpolarised. Then r²SCAN relaxed it for up to about eight steps at one k-point, with the channel's inner planes held, and lined up the two sides by the potentials at their atoms. The insulator's edges are medians over 6 cells of the glass alone, which PET-MAD quenched and r²SCAN relaxed. They are from PBE0 with 1/ε∞ of exact exchange, in one snapshot of PET-MAD's zero-point and 300 K vibrations. The channel's edges are HSE06's at r²SCAN's lattice, with the valence edge raised as spin–orbit coupling raises r²SCAN's. The code is our DFT code, but for the channel's lattice and spin–orbit shift and the glass's ε∞, which are VASP's.", "check_against_measurements": {"summary": "This method failed its check, against internal photoemission from one group on 12 channels and photoemission from seven groups on silicon. Between channels, a change in the insulator's conduction edge over the channel's valence edge was 0.68 eV off (root mean square), where 0.5 was allowed and predicting no change gives 0.70. A change of insulator was 0.69 eV off for electrons, against 0.64, and 0.87 for holes, against 0.92. Without silica, both were about twice as far off as predicting no change. Against internal photoemission, the conduction edges of insulators other than silica lay 0.5 eV too low on silicon, on average, and 0.5 eV too high on germanium. Barriers for holes were 0.7 eV too high on average, and Al₂O₃'s and HfO₂'s on silicon 0.9 to 2.3 eV too high. Nine of the alloy channels weren't compared, SiGe among them. The channel's gap, which the barrier for electrons subtracts, is unchecked, as are the density, the permittivity and the bonds.", "properties": {}}, "caveats": ["The potential feels no long-range field, and it sets where the ions near the interface end up, and so the interface's dipole. Melting eight pairs again in r²SCAN moved their mean barriers by up to 0.7 eV, and the standard errors leave that out.", "A stack has a gap if r²SCAN gives it over 0.3 eV at its one k-point. The others are averaged in, and the mean is unsound if they are the majority.", "By our own rule, a cell is partly crystallised if its cations' strongest Bragg peak is over half a perfect crystal's. Glassy ones have 0.15 to 0.4 of it, and some lie between.", "The hybrid's gaps of these glasses can miss those of real films by about 2 eV either way. Silica's is 9.9 eV against a measured 8.9 (Afanas'ev and Stesmans, 2000)."], "this_stack": {"electron_barrier_ev": 0.686, "hole_barrier_ev": 3.816, "r2scan_gap_at_one_k_point_ev": 1.253}, "mean_of_all_stacks": {"electron_barrier_ev": 1.074, "hole_barrier_ev": 3.429, "percent_with_a_gap": 100.0}, "partly_crystallised": false, "strongest_bragg_peak_of_the_cations": 0.241, "mean_atom_of_the_channel_faces": {"bonds_to_insulator_anions": 2.062, "bonds_to_insulator_cations": 0.0, "bonds_along_the_face": 0.0, "share_with_under_four_bonds": 0.0}, "largest_force_left_ev_angstrom": 0.139, "quench_ps": 14.1, "structure_from_learned_potential": {"lattice_angstrom": [[11.336, 0.0, 0.0], [0.0, 11.336, 0.0], [0.0, 0.0, 33.438]], "sites_fractional": [["Ga", 0.0122, 0.9262, 0.4506], ["Ga", 0.2604, 0.2738, 0.424], ["Ga", 0.0016, 0.4906, 0.4156], ["Ga", 0.3031, 0.7763, 0.4272], ["Ga", 0.5083, 0.9761, 0.4266], ["Ga", 0.7262, 0.2376, 0.4178], ["Ga", 0.4744, 0.4891, 0.4179], ["Ga", 0.765, 0.7648, 0.4279], ["As", 0.1323, 0.3727, 0.3759], ["As", 0.3808, 0.1223, 0.3869], ["As", 0.1325, 0.8755, 0.3905], ["As", 0.3691, 0.6292, 0.3785], ["As", 0.6258, 0.3867, 0.3788], ["As", 0.8783, 0.1183, 0.3839], ["As", 0.6323, 0.8686, 0.3805], ["As", 0.8726, 0.6286, 0.3819], ["Ga", 0.9932, 0.2443, 0.3392], ["Ga", 0.2501, 0.0063, 0.3429], ["Ga", 0.0043, 0.7532, 0.3421], ["Ga", 0.2495, 0.5029, 0.3364], ["Ga", 0.5001, 0.249, 0.3406], ["Ga", 0.7543, 0.0035, 0.3394], ["Ga", 0.503, 0.7487, 0.3385], ["Ga", 0.7524, 0.5066, 0.3378], ["As", 0.125, 0.125, 0.2967], ["As", 0.375, 0.375, 0.2967], ["As", 0.125, 0.625, 0.2967], ["As", 0.375, 0.875, 0.2967], ["As", 0.625, 0.125, 0.2967], ["As", 0.875, 0.375, 0.2967], ["As", 0.625, 0.625, 0.2967], ["As", 0.875, 0.875, 0.2967], ["Ga", 0.0, 0.0, 0.2543], ["Ga", 0.25, 0.25, 0.2543], ["Ga", 0.0, 0.5, 0.2543], ["Ga", 0.25, 0.75, 0.2543], ["Ga", 0.5, 0.0, 0.2543], ["Ga", 0.75, 0.25, 0.2543], ["Ga", 0.5, 0.5, 0.2543], ["Ga", 0.75, 0.75, 0.2543], ["As", 0.125, 0.375, 0.2119], ["As", 0.375, 0.125, 0.2119], ["As", 0.125, 0.875, 0.2119], ["As", 0.375, 0.625, 0.2119], ["As", 0.625, 0.375, 0.2119], ["As", 0.875, 0.125, 0.2119], ["As", 0.625, 0.875, 0.2119], ["As", 0.875, 0.625, 0.2119], ["Ga", 0.0, 0.25, 0.1695], ["Ga", 0.25, 0.0, 0.1695], ["Ga", 0.0, 0.75, 0.1695], ["Ga", 0.25, 0.5, 0.1695], ["Ga", 0.5, 0.25, 0.1695], ["Ga", 0.75, 0.0, 0.1695], ["Ga", 0.5, 0.75, 0.1695], ["Ga", 0.75, 0.5, 0.1695], ["As", 0.125, 0.125, 0.1271], ["As", 0.375, 0.375, 0.1271], ["As", 0.125, 0.625, 0.1271], ["As", 0.375, 0.875, 0.1271], ["As", 0.625, 0.125, 0.1271], ["As", 0.875, 0.375, 0.1271], ["As", 0.625, 0.625, 0.1271], ["As", 0.875, 0.875, 0.1271], ["Ga", 0.992, 0.0029, 0.0818], ["Ga", 0.249, 0.2522, 0.0854], ["Ga", 0.9967, 0.5017, 0.0851], ["Ga", 0.2492, 0.7539, 0.0853], ["Ga", 0.5028, 0.0008, 0.0844], ["Ga", 0.7488, 0.2495, 0.0828], ["Ga", 0.498, 0.5012, 0.0862], ["Ga", 0.7548, 0.751, 0.0846], ["As", 0.118, 0.3741, 0.0445], ["As", 0.3807, 0.135, 0.0436], ["As", 0.1273, 0.8769, 0.0412], ["As", 0.3769, 0.6297, 0.0454], ["As", 0.6177, 0.3779, 0.0432], ["As", 0.8629, 0.1257, 0.0356], ["As", 0.6262, 0.8706, 0.0435], ["As", 0.8801, 0.6283, 0.0408], ["Ga", 0.0235, 0.2296, 0.9994], ["Ga", 0.2396, 0.0254, 0.0047], ["Ga", 0.0354, 0.7241, 0.9998], ["Ga", 0.2471, 0.5049, 0.0078], ["Ga", 0.4647, 0.291, 0.9996], ["Ga", 0.7272, 0.99, 0.9939], ["Ga", 0.5228, 0.7244, 0.002], ["Ga", 0.7238, 0.5229, 0.0044], ["O", 0.5769, 0.0543, 0.7386], ["Ta", 0.1664, 0.1814, 0.7519], ["O", 0.9689, 0.0625, 0.4806], ["Ta", 0.7098, 0.0951, 0.5909], ["O", 0.2776, 0.6979, 0.4758], ["Ta", 0.4065, 0.4107, 0.9204], ["O", 0.4068, 0.8772, 0.4515], ["Ta", 0.1686, 0.597, 0.5983], ["O", 0.8182, 0.3519, 0.8801], ["O", 0.6211, 0.6185, 0.981], ["O", 0.1483, 0.142, 0.9843], ["Ta", 0.4004, 0.3319, 0.8141], ["Ta", 0.8927, 0.927, 0.7304], ["O", 0.6229, 0.6619, 0.656], ["Ta", 0.4535, 0.6521, 0.6369], ["Ta", 0.9025, 0.4085, 0.9255], ["Sr", 0.4224, 0.8898, 0.7307], ["O", 0.3651, 0.7156, 0.6801], ["O", 0.4659, 0.8046, 0.9591], ["Ta", 0.6532, 0.1527, 0.7071], ["O", 0.1415, 0.5691, 0.8631], ["O", 0.9244, 0.3549, 0.7672], ["O", 0.6323, 0.9938, 0.4658], ["O", 0.7434, 0.688, 0.4745], ["Ta", 0.8499, 0.385, 0.7194], ["O", 0.5931, 0.4028, 0.5024], ["O", 0.3942, 0.9985, 0.6671], ["Ta", 0.4071, 0.1308, 0.5514], ["Ta", 0.3887, 0.3759, 0.7061], ["O", 0.4693, 0.8825, 0.8804], ["O", 0.1541, 0.8056, 0.8153], ["O", 0.7322, 0.8374, 0.8342], ["Ta", 0.9438, 0.1141, 0.6675], ["O", 0.5348, 0.0576, 0.5907], ["O", 0.0881, 0.6029, 0.4418], ["O", 0.5756, 0.2087, 0.4413], ["O", 0.9168, 0.6928, 0.7933], ["O", 0.3546, 0.2511, 0.5155], ["O", 0.2521, 0.0208, 0.8536], ["O", 0.1509, 0.6133, 0.9804], ["Ta", 0.0175, 0.3622, 0.6406], ["O", 0.0514, 0.6775, 0.7163], ["Ta", 0.4606, 0.1172, 0.642], ["O", 0.261, 0.26, 0.7111], ["O", 0.7938, 0.1921, 0.4709], ["O", 0.7638, 0.6003, 0.8725], ["O", 0.6005, 0.0169, 0.9591], ["O", 0.8633, 0.2715, 0.6741], ["Ta", 0.6299, 0.5075, 0.851], ["Sr", 0.36, 0.7129, 0.8473], ["O", 0.808, 0.7971, 0.7113], ["O", 0.0372, 0.5292, 0.5123], ["O", 0.2431, 0.7369, 0.7468], ["O", 0.842, 0.994, 0.8794], ["Sr", 0.2142, 0.1457, 0.9133], ["O", 0.0211, 0.7641, 0.9462], ["O", 0.3369, 0.9971, 0.5384], ["O", 0.3558, 0.1862, 0.6046], ["Ta", 0.213, 0.6513, 0.6984], ["O", 0.3361, 0.3276, 0.8778], ["O", 0.2906, 0.5387, 0.9221], ["O", 0.4656, 0.4802, 0.673], ["O", 0.0656, 0.2022, 0.6414], ["O", 0.0967, 0.0972, 0.7993], ["O", 0.7635, 0.5287, 0.7204], ["O", 0.3373, 0.5691, 0.6068], ["O", 0.6386, 0.098, 0.6518], ["Ta", 0.2008, 0.966, 0.8043], ["O", 0.1555, 0.6876, 0.6444], ["O", 0.002, 0.5783, 0.5855], ["O", 0.3733, 0.9131, 0.804], ["O", 0.7642, 0.0195, 0.541], ["Ta", 0.076, 0.7219, 0.7707], ["O", 0.2566, 0.4969, 0.7074], ["O", 0.3239, 0.488, 0.8216], ["O", 0.4922, 0.2355, 0.6853], ["Ta", 0.5023, 0.2806, 0.4852], ["O", 0.5333, 0.4976, 0.8991], ["O", 0.8531, 0.0722, 0.6224], ["O", 0.0514, 0.8134, 0.4886], ["O", 0.9812, 0.4502, 0.6877], ["O", 0.9112, 0.3757, 0.6], ["Ta", 0.1563, 0.459, 0.8222], ["O", 0.2143, 0.31, 0.7915], ["Ta", 0.437, 0.0237, 0.8467], ["Ta", 0.9443, 0.902, 0.9196], ["Ta", 0.6438, 0.5771, 0.4999], ["Ta", 0.8654, 0.3326, 0.8239], ["O", 0.2225, 0.7639, 0.9015], ["Ta", 0.1218, 0.667, 0.4919], ["Ta", 0.7642, 0.0148, 0.8314], ["O", 0.3877, 0.3662, 0.4459], ["O", 0.9876, 0.96, 0.6832], ["O", 0.1389, 0.2391, 0.4607], ["O", 0.9474, 0.7848, 0.8738], ["O", 0.8136, 0.1776, 0.8205], ["O", 0.4949, 0.2887, 0.9455], ["O", 0.4313, 0.0944, 0.8969], ["O", 0.033, 0.8869, 0.7576], ["O", 0.9287, 0.3664, 0.4438], ["O", 0.3448, 0.4014, 0.9795], ["Ta", 0.4666, 0.9514, 0.9349], ["O", 0.7106, 0.2435, 0.5816], ["O", 0.6046, 0.0433, 0.835], ["Ta", 0.9299, 0.4654, 0.5489], ["O", 0.8085, 0.0691, 0.708], ["O", 0.9688, 0.3069, 0.5258], ["O", 0.9979, 0.2929, 0.9475], ["O", 0.5386, 0.5804, 0.4562], ["O", 0.5546, 0.62, 0.8257], ["O", 0.5509, 0.1552, 0.5209], ["O", 0.7086, 0.2934, 0.7318], ["Ta", 0.9815, 0.24, 0.4756], ["Ta", 0.8366, 0.7184, 0.842], ["O", 0.8422, 0.927, 0.9621], ["O", 0.4607, 0.7748, 0.6045], ["O", 0.404, 0.1672, 0.8139], ["O", 0.4421, 0.3745, 0.7587], ["O", 0.7554, 0.4503, 0.8126], ["O", 0.3229, 0.9988, 0.9579], ["O", 0.0322, 0.1653, 0.7211], ["O", 0.1052, 0.5539, 0.7819], ["O", 0.7939, 0.4378, 0.9637], ["O", 0.9931, 0.5395, 0.9189], ["O", 0.5487, 0.3618, 0.834], ["O", 0.8454, 0.8988, 0.4518], ["O", 0.5778, 0.7251, 0.7369], ["O", 0.1946, 0.6748, 0.549], ["Sr", 0.397, 0.7909, 0.5309], ["Ta", 0.7782, 0.0285, 0.485], ["O", 0.7859, 0.5125, 0.5317], ["Ta", 0.1502, 0.6352, 0.9192], ["O", 0.8227, 0.9714, 0.7795], ["O", 0.0587, 0.0064, 0.919], ["O", 0.1506, 0.4339, 0.6193], ["Ta", 0.6923, 0.6748, 0.7056], ["O", 0.0236, 0.3621, 0.841], ["O", 0.5626, 0.6566, 0.5363], ["O", 0.2538, 0.0372, 0.7518]]}, "structure_after_r2scan": {"lattice_angstrom": [[11.336, 0.0, 0.0], [0.0, 11.336, 0.0], [0.0, 0.0, 33.438]], "sites_fractional": [["Ga", 0.0117, 0.9176, 0.4505], ["Ga", 0.2602, 0.2704, 0.4238], ["Ga", 0.9978, 0.4822, 0.415], ["Ga", 0.3006, 0.7711, 0.426], ["Ga", 0.5054, 0.9701, 0.4251], ["Ga", 0.7335, 0.2413, 0.4181], ["Ga", 0.4728, 0.4881, 0.4193], ["Ga", 0.765, 0.7583, 0.4258], ["As", 0.133, 0.3694, 0.3756], ["As", 0.3813, 0.12, 0.3875], ["As", 0.1323, 0.872, 0.3906], ["As", 0.3699, 0.6259, 0.3782], ["As", 0.6258, 0.388, 0.38], ["As", 0.8781, 0.1168, 0.3836], ["As", 0.6322, 0.8651, 0.3796], ["As", 0.8741, 0.6245, 0.381], ["Ga", 0.9924, 0.2425, 0.3389], ["Ga", 0.2498, 0.005, 0.3429], ["Ga", 0.0049, 0.7518, 0.3417], ["Ga", 0.2489, 0.5017, 0.3363], ["Ga", 0.501, 0.2489, 0.3411], ["Ga", 0.7535, 0.0024, 0.3392], ["Ga", 0.502, 0.7472, 0.338], ["Ga", 0.7512, 0.505, 0.3374], ["As", 0.125, 0.125, 0.2967], ["As", 0.375, 0.375, 0.2967], ["As", 0.125, 0.625, 0.2967], ["As", 0.375, 0.875, 0.2967], ["As", 0.625, 0.125, 0.2967], ["As", 0.875, 0.375, 0.2967], ["As", 0.625, 0.625, 0.2967], ["As", 0.875, 0.875, 0.2967], ["Ga", 0.0, 0.0, 0.2543], ["Ga", 0.25, 0.25, 0.2543], ["Ga", 0.0, 0.5, 0.2543], ["Ga", 0.25, 0.75, 0.2543], ["Ga", 0.5, 0.0, 0.2543], ["Ga", 0.75, 0.25, 0.2543], ["Ga", 0.5, 0.5, 0.2543], ["Ga", 0.75, 0.75, 0.2543], ["As", 0.125, 0.375, 0.2119], ["As", 0.375, 0.125, 0.2119], ["As", 0.125, 0.875, 0.2119], ["As", 0.375, 0.625, 0.2119], ["As", 0.625, 0.375, 0.2119], ["As", 0.875, 0.125, 0.2119], ["As", 0.625, 0.875, 0.2119], ["As", 0.875, 0.625, 0.2119], ["Ga", 0.0, 0.25, 0.1695], ["Ga", 0.25, 0.0, 0.1695], ["Ga", 0.0, 0.75, 0.1695], ["Ga", 0.25, 0.5, 0.1695], ["Ga", 0.5, 0.25, 0.1695], ["Ga", 0.75, 0.0, 0.1695], ["Ga", 0.5, 0.75, 0.1695], ["Ga", 0.75, 0.5, 0.1695], ["As", 0.125, 0.125, 0.1271], ["As", 0.375, 0.375, 0.1271], ["As", 0.125, 0.625, 0.1271], ["As", 0.375, 0.875, 0.1271], ["As", 0.625, 0.125, 0.1271], ["As", 0.875, 0.375, 0.1271], ["As", 0.625, 0.625, 0.1271], ["As", 0.875, 0.875, 0.1271], ["Ga", 0.9928, 0.0009, 0.082], ["Ga", 0.2496, 0.2511, 0.0855], ["Ga", 0.9979, 0.4998, 0.0851], ["Ga", 0.2499, 0.7524, 0.0854], ["Ga", 0.5038, 0.9991, 0.0847], ["Ga", 0.75, 0.2476, 0.083], ["Ga", 0.4991, 0.4997, 0.0862], ["Ga", 0.7558, 0.7489, 0.0848], ["As", 0.1175, 0.3705, 0.0437], ["As", 0.382, 0.1329, 0.0435], ["As", 0.1266, 0.8729, 0.0408], ["As", 0.3768, 0.6269, 0.045], ["As", 0.6176, 0.3743, 0.0428], ["As", 0.8629, 0.1217, 0.0352], ["As", 0.6245, 0.8663, 0.0434], ["As", 0.88, 0.6246, 0.0403], ["Ga", 0.0241, 0.2243, 0.9991], ["Ga", 0.2406, 0.0218, 0.0055], ["Ga", 0.0357, 0.7184, 0.9996], ["Ga", 0.2481, 0.5003, 0.0076], ["Ga", 0.4652, 0.287, 0.9994], ["Ga", 0.7272, 0.9849, 0.9944], ["Ga", 0.5246, 0.7179, 0.0019], ["Ga", 0.7247, 0.5186, 0.0041], ["O", 0.576, 0.0383, 0.7372], ["Ta", 0.1646, 0.1657, 0.751], ["O", 0.9682, 0.0539, 0.48], ["Ta", 0.7056, 0.0822, 0.5887], ["O", 0.2763, 0.6888, 0.4742], ["Ta", 0.403, 0.401, 0.9196], ["O", 0.4063, 0.8694, 0.4504], ["Ta", 0.1683, 0.5817, 0.5969], ["O", 0.8125, 0.3383, 0.8792], ["O", 0.623, 0.614, 0.9797], ["O", 0.1487, 0.1365, 0.9836], ["Ta", 0.3967, 0.3172, 0.8141], ["Ta", 0.8853, 0.9111, 0.7273], ["O", 0.6227, 0.6459, 0.6524], ["Ta", 0.4524, 0.6366, 0.6348], ["Ta", 0.898, 0.3974, 0.9247], ["Sr", 0.4218, 0.8725, 0.7298], ["O", 0.3655, 0.6986, 0.6786], ["O", 0.4631, 0.7947, 0.9587], ["Ta", 0.6493, 0.1377, 0.7053], ["O", 0.1382, 0.5582, 0.8615], ["O", 0.9225, 0.3385, 0.7665], ["O", 0.6319, 0.9925, 0.4631], ["O", 0.7434, 0.6768, 0.4718], ["Ta", 0.8517, 0.369, 0.7182], ["O", 0.5888, 0.4005, 0.5048], ["O", 0.393, 0.9805, 0.6657], ["Ta", 0.4017, 0.1214, 0.5493], ["Ta", 0.388, 0.3601, 0.7059], ["O", 0.4679, 0.8713, 0.8805], ["O", 0.1515, 0.7927, 0.8129], ["O", 0.73, 0.822, 0.8318], ["Ta", 0.9421, 0.0978, 0.6645], ["O", 0.5306, 0.0442, 0.5888], ["O", 0.0823, 0.5954, 0.4418], ["O", 0.5811, 0.2169, 0.4418], ["O", 0.9173, 0.6756, 0.7934], ["O", 0.3499, 0.242, 0.5141], ["O", 0.252, 0.0044, 0.8538], ["O", 0.1501, 0.6068, 0.9794], ["Ta", 0.0177, 0.3454, 0.639], ["O", 0.0508, 0.6593, 0.7146], ["Ta", 0.4567, 0.1006, 0.6404], ["O", 0.26, 0.2439, 0.7101], ["O", 0.7948, 0.1845, 0.4714], ["O", 0.7601, 0.5851, 0.8721], ["O", 0.5981, 0.0086, 0.9595], ["O", 0.8658, 0.2555, 0.6723], ["Ta", 0.6275, 0.4931, 0.85], ["Sr", 0.3601, 0.6967, 0.8494], ["O", 0.8003, 0.7817, 0.7081], ["O", 0.0419, 0.5176, 0.5125], ["O", 0.2411, 0.7232, 0.7447], ["O", 0.8411, 0.9804, 0.8767], ["Sr", 0.2115, 0.1337, 0.9135], ["O", 0.0179, 0.7545, 0.9455], ["O", 0.3361, 0.9868, 0.5345], ["O", 0.3514, 0.1709, 0.6036], ["Ta", 0.2129, 0.635, 0.6969], ["O", 0.3328, 0.3155, 0.877], ["O", 0.2862, 0.5288, 0.9204], ["O", 0.4672, 0.4641, 0.6735], ["O", 0.0644, 0.1843, 0.6384], ["O", 0.0964, 0.0802, 0.7981], ["O", 0.7639, 0.5112, 0.7178], ["O", 0.3388, 0.5483, 0.606], ["O", 0.6354, 0.0843, 0.6498], ["Ta", 0.2037, 0.9513, 0.8041], ["O", 0.1562, 0.6729, 0.6428], ["O", 0.0024, 0.5671, 0.5854], ["O", 0.3741, 0.8991, 0.8034], ["O", 0.7591, 0.0067, 0.5394], ["Ta", 0.0722, 0.707, 0.7688], ["O", 0.2564, 0.4808, 0.7066], ["O", 0.3209, 0.4738, 0.8206], ["O", 0.4902, 0.2192, 0.6841], ["Ta", 0.5011, 0.2793, 0.4852], ["O", 0.5282, 0.4888, 0.8975], ["O", 0.8496, 0.057, 0.6201], ["O", 0.0507, 0.8051, 0.4889], ["O", 0.9848, 0.4314, 0.6869], ["O", 0.9099, 0.3651, 0.5993], ["Ta", 0.1529, 0.4466, 0.8215], ["O", 0.2107, 0.2953, 0.791], ["Ta", 0.4371, 0.0102, 0.847], ["Ta", 0.9404, 0.8916, 0.919], ["Ta", 0.6445, 0.5735, 0.5003], ["Ta", 0.8615, 0.3185, 0.8237], ["O", 0.2152, 0.7532, 0.8999], ["Ta", 0.1219, 0.659, 0.491], ["Ta", 0.7621, 0.0001, 0.8292], ["O", 0.3857, 0.364, 0.4465], ["O", 0.9836, 0.944, 0.6809], ["O", 0.1375, 0.2318, 0.4594], ["O", 0.9417, 0.7714, 0.8735], ["O", 0.8118, 0.163, 0.819], ["O", 0.4922, 0.281, 0.9447], ["O", 0.4309, 0.0845, 0.8962], ["O", 0.0242, 0.8672, 0.7543], ["O", 0.9242, 0.3566, 0.4427], ["O", 0.3455, 0.3969, 0.9787], ["Ta", 0.4655, 0.942, 0.9357], ["O", 0.7077, 0.2312, 0.5808], ["O", 0.6028, 0.0305, 0.8338], ["Ta", 0.9316, 0.4541, 0.5478], ["O", 0.8052, 0.0546, 0.705], ["O", 0.971, 0.2967, 0.5255], ["O", 0.9939, 0.2831, 0.9468], ["O", 0.5293, 0.578, 0.4596], ["O", 0.554, 0.6051, 0.8238], ["O", 0.5469, 0.1499, 0.5204], ["O", 0.7094, 0.2765, 0.7291], ["Ta", 0.981, 0.2308, 0.4747], ["Ta", 0.8335, 0.7031, 0.8413], ["O", 0.837, 0.9197, 0.9605], ["O", 0.4515, 0.7614, 0.6035], ["O", 0.3987, 0.1524, 0.8133], ["O", 0.4401, 0.359, 0.7584], ["O", 0.7517, 0.4357, 0.811], ["O", 0.3223, 0.9908, 0.9582], ["O", 0.0324, 0.1475, 0.7194], ["O", 0.1041, 0.539, 0.7802], ["O", 0.7921, 0.4299, 0.9632], ["O", 0.9896, 0.5285, 0.9173], ["O", 0.5461, 0.3461, 0.8333], ["O", 0.8451, 0.8899, 0.4505], ["O", 0.574, 0.7031, 0.7341], ["O", 0.1977, 0.6618, 0.5485], ["Sr", 0.4003, 0.7812, 0.5277], ["Ta", 0.7778, 0.0203, 0.4833], ["O", 0.7893, 0.5052, 0.5303], ["Ta", 0.1442, 0.6248, 0.9187], ["O", 0.8189, 0.9573, 0.777], ["O", 0.0541, 0.9966, 0.9182], ["O", 0.1499, 0.4163, 0.6162], ["Ta", 0.6889, 0.6553, 0.7027], ["O", 0.0196, 0.3509, 0.8405], ["O", 0.575, 0.6595, 0.5379], ["O", 0.2539, 0.0227, 0.751]]}, "definitions": "The barrier for holes is the channel's valence edge less the insulator's, and that for electrons is the insulator's conduction edge less the channel's. By our own rule, the glass's valence edge passes over one filled level for every 20 anions, which in oxides usually puts it 0.2 to 0.7 eV under the highest, and with nitrogen can put it further. Its conduction edge passes over up to as many empty levels that are spread over fewer than ten atoms.", "run_times": ["r²SCAN and HSE06 on the channel's crystal in our DFT code (8 atoms): 46 s on 16 vCPUs (Intel Xeon).", "melt, quench and vibrations of the glass with PET-MAD, 6 runs (97 atoms): 2,061 to 2,220 s each on 4 vCPUs (AMD EPYC).", "r²SCAN relaxation of the glass in our DFT code, 6 runs (97 atoms): 237 to 556 s each on 16 vCPUs (AMD EPYC, Intel Xeon).", "levels of the glass in our DFT code, once with HSE06 and twice with dielectric-dependent PBE0, 6 runs (97 atoms): 220 to 418 s each on 16 vCPUs (AMD EPYC, Intel Xeon).", "melt and quench of the insulator on the channel with PET-MAD, 10 runs (227 atoms): 499 to 1,467 s each on 16 vCPUs (AMD EPYC, Intel Xeon).", "r²SCAN relaxation of the stack in our DFT code, 10 runs (227 atoms): 198 to 867 s each on 16 vCPUs (Intel Xeon)."]}